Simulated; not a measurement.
{"formula": "Er(OH)3", "space_group": "P6_3/m", "property": "phonon spectrum", "method": {"name": "harmonic phonons by finite displacements in r²SCAN", "program": "Our DFT code for the forces and phonopy 4.13 for the interpolation, with our own scripts for the force constants and sums", "known_error": "In our tests of r²SCAN on insulators without moments, the highest optical frequency at Γ, without any longitudinal shift, was typically 1.3% from the measured one (91 crystals) and the entropy at 298 K 1.2% (62), with nine in ten within about 6 and 4%, but one soft polar mode was 30% too low."}, "notes": ["The force constants are from frozen waves at 6 distinct wavevectors, on a superlattice that is at least 12 Å across.", "The LO–TO splitting is from Born charges and ε∞ found by perturbation theory in our DFT code with r²SCAN.", "The optical frequencies at Γ are without the shift of the longitudinal modes.", "The sums over the modes are given whether or not the crystal survives to each temperature, and leave out anharmonicity and thermal expansion.", "The sums also lack the part of the 4f electrons that are held in the core.", "An instability between the calculated wavevectors could be missed, as could a weak one to a uniform strain.", "The Debye temperature is that of a Debye spectrum with the same mean frequency, and can lie far from the usual one, which rests on the sound waves.", "The dispersion's lines are in the reciprocal axes of the conventional cell, and run from Γ up to the wave that doubles the primitive cell. A point with * is interpolated, which is least sure for the lowest branches, and can make a real mode imaginary. At ζ = 0 the longitudinal modes have their shift for that direction.", "Our tests of these vibrations against measurement had no crystal with a partly filled 4f shell in the core.", "The remaining notes are on the crystal's structure and ground state.", "Er is calculated as trivalent, with its 4f electrons held in the core, so their moment and levels are left out. Its PAW file is pslibrary's, regenerated with an added f projector that was set by agreement with VASP.", "The gap in r²SCAN is usually too narrow, but the 4f levels that are left out, above all Pr's and Tb's, can really lie inside a wide gap, and make the real one narrower still."], "caution": "The crystal's structure or ground state is in some doubt; see the notes after the results.", "structure": {"cell": {"a": 6.216, "c": 3.474}, "sites": [["Er", "2c", "1/3", "2/3", 0.25], ["O", "6h", 0.3968, 0.0848, 0.25], ["H", "6h", 0.277, 0.1397, 0.25]], "relaxed_in": "r²SCAN", "starting_structure": "a measured one from the Crystallography Open Database"}, "values": {"has_imaginary_modes": false, "highest_frequency_cm-1": 3804, "optical_frequencies_at_gamma_cm-1": [116, 134, 134, 151, 212, 249, 249, 273, 273, 298, 298, 301, 302, 302, 329, 358, 370, 370, 412, 412, 433, 486, 486, 488, 648, 648, 715, 730, 730, 756, 761, 761, 796, 3787, 3798, 3798, 3798, 3798, 3799], "highest_longitudinal_frequency_at_gamma_cm-1": 3804, "frequencies_at_zone_boundary_cm-1": {"M": [50, 62, 91, 96, 108, 134, 146, 225, 237, 246, 250, 273, 296, 315, 333, 334, 335, 346, 379, 382, 386, 407, 418, 434, 455, 460, 466, 660, 681, 703, 715, 749, 772, 779, 790, 798, 3788, 3796, 3799, 3800, 3801, 3802], "L": [96, 96, 100, 100, 183, 183, 209, 209, 220, 220, 261, 261, 277, 277, 324, 324, 343, 343, 374, 374, 390, 390, 433, 433, 545, 545, 563, 563, 629, 629, 776, 776, 791, 791, 851, 851, 3791, 3791, 3796, 3796, 3796, 3796], "A": [101, 101, 101, 101, 184, 184, 233, 233, 233, 233, 270, 270, 294, 294, 294, 294, 345, 345, 376, 376, 376, 376, 424, 424, 574, 574, 574, 574, 623, 623, 793, 793, 793, 793, 816, 816, 3791, 3791, 3796, 3796, 3796, 3796]}, "dispersion_cm-1": {"(ζ, 0, 0)": {"ζ = 0": [0, 0, 0, 116, 133, 133, 151, 212, 249, 249, 273, 298, 298, 301, 302, 302, 329, 336, 358, 370, 412, 412, 424, 433, 486, 486, 488, 648, 648, 715, 730, 756, 761, 761, 796, 798, 3787, 3798, 3798, 3798, 3799, 3804], "ζ = 1/4*": [34, 37, 64, 109, 118, 135, 148, 212, 241, 247, 268, 289, 297, 310, 317, 320, 332, 341, 353, 376, 397, 412, 432, 438, 461, 476, 480, 655, 664, 708, 719, 755, 768, 775, 788, 799, 3788, 3796, 3798, 3799, 3800, 3804], "ζ = 1/2": [50, 62, 91, 96, 108, 134, 146, 225, 237, 246, 250, 273, 296, 315, 333, 334, 335, 346, 379, 382, 386, 407, 418, 434, 455, 460, 466, 660, 681, 703, 715, 749, 772, 779, 790, 798, 3788, 3796, 3799, 3800, 3801, 3802]}, "(ζ, ζ, 0)": {"ζ = 0": [0, 0, 0, 116, 133, 133, 151, 212, 249, 249, 273, 298, 298, 301, 302, 302, 329, 336, 358, 370, 412, 412, 424, 433, 486, 486, 488, 648, 648, 715, 730, 756, 761, 761, 796, 798, 3787, 3798, 3798, 3798, 3799, 3804], "ζ = 1/3*": [81, 81, 81, 86, 86, 140, 145, 240, 240, 251, 251, 262, 292, 314, 325, 325, 346, 346, 390, 390, 392, 393, 436, 436, 445, 453, 453, 674, 674, 705, 705, 764, 777, 779, 779, 795, 3788, 3798, 3799, 3799, 3801, 3801], "ζ = 1/2": [50, 62, 91, 96, 108, 134, 146, 225, 237, 246, 250, 273, 296, 315, 333, 334, 335, 346, 379, 382, 386, 407, 418, 434, 455, 460, 466, 660, 681, 703, 715, 749, 772, 779, 790, 798, 3788, 3796, 3799, 3800, 3801, 3802]}, "(0, 0, ζ)": {"ζ = 0": [0, 0, 0, 116, 133, 133, 212, 249, 249, 273, 273, 298, 298, 299, 302, 302, 329, 358, 370, 370, 412, 412, 433, 486, 486, 488, 617, 648, 648, 715, 730, 730, 756, 761, 761, 796, 3787, 3798, 3798, 3798, 3798, 3799], "ζ = 1/4": [52, 52, 124, 127, 127, 157, 212, 212, 234, 265, 265, 276, 276, 286, 324, 324, 347, 352, 375, 375, 391, 391, 405, 472, 530, 530, 614, 614, 615, 671, 757, 757, 780, 786, 786, 818, 3788, 3797, 3797, 3797, 3797, 3797], "ζ = 1/2": [101, 101, 101, 101, 184, 184, 233, 233, 233, 233, 270, 270, 294, 294, 294, 294, 345, 345, 376, 376, 376, 376, 424, 424, 574, 574, 574, 574, 623, 623, 793, 793, 793, 793, 816, 816, 3791, 3791, 3796, 3796, 3796, 3796]}}, "density_of_states": {"bin_width_cm-1": 200, "percent_of_modes": [16, 35, 14, 17, 3, 0, 0, 0, 0, 0, 0, 0, 0, 0, 0, 0, 0, 0, 13, 1]}, "mean_frequency_cm-1": 889, "mean_frequency_by_element_cm-1": {"Er": 132, "O": 408, "H": 1623}, "debye_temperature_of_the_mean_frequency_K": 1706, "widest_gap_cm-1": 2930, "branch_groups": [{"branches": 36, "range_cm-1": [0, 857], "kinetic_energy_percent": {"O": 49, "H": 34, "Er": 17}}, {"branches": 6, "range_cm-1": [3787, 3804], "kinetic_energy_percent": {"H": 94}}], "zero_point_energy_meV_per_atom": 165.3, "vibrational_free_energy_meV_per_atom": {"50 K": 165, "100 K": 164, "200 K": 157, "298 K": 145, "600 K": 77, "1000 K": -59}, "vibrational_entropy_J_per_K_mol_atoms": {"50 K": 1.0, "100 K": 3.5, "200 K": 9.5, "298 K": 14.9, "600 K": 27.3, "1000 K": 37.6}, "isochoric_heat_capacity_J_per_K_mol_atoms": {"50 K": 2.0, "100 K": 5.6, "200 K": 11.8, "298 K": 15.4, "600 K": 19.4, "1000 K": 21.1}, "isochoric_specific_heat_at_298_K_J_per_g_K": 0.494, "mean_on_site_force_constant_N_per_m": {"Er": 244, "O": 382, "H": 286}, "rms_displacement_along_one_axis_at_298_K_Å": {"Er": 0.075, "O": 0.093, "H": 0.183}, "rms_displacement_along_one_axis_at_0_K_Å": {"Er": 0.032, "O": 0.06, "H": 0.151}, "rms_displacement_by_axis_at_298_K_Å": {"Er": {"c": 0.063, "perpendicular to c": 0.08}, "O": {"c": 0.095, "perpendicular to c": 0.092}, "H": {"c": 0.232, "perpendicular to c": 0.154}}}, "measured": ["Measured: standard entropy 128.6 J/(mol K), or 18.37 J/(K·mol of atoms) (hexagonal, 298 K).", "Measured: standard entropy 128.6 J/(mol K) (hexagonal, 298 K)."], "ground_state": {"method": "r²SCAN", "program": "our DFT code", "energy_above_hull_meV_per_atom": 0, "magnetic_order_without_4f_moments": "none"}, "notes_on_the_results": {"notes": ["The zone's boundary is listed only where a wave doubles the cell. The softest mode there has 78% of its kinetic energy on Er and 20% on O, and moves the atoms mostly perpendicular to c. O moves furthest.", "The remaining notes are on the crystal's structure and ground state.", "Learned potentials relaxed some other structures of this formula and put them higher, and DFT didn't calculate them, so one may still be lower."]}, "run_times": {"this_property": ["Our DFT code, r²SCAN single point, 11 runs (14 atoms, 128 k-points): 13 to 29 s each on 4 vCPUs (AMD EPYC), summing to 4.3 min.", "Our DFT code, r²SCAN single point, 44 runs: from 8 s (28 atoms, 64 k-points) to 38 s (28 atoms, 4×4×4 k-mesh) on 16 vCPUs (AMD EPYC), summing to 12 min.", "Our DFT code, r²SCAN DFPT permittivity and Born charges with their ground state (14 atoms, 112 k-points): 39 s on 16 vCPUs (AMD EPYC).", "phonopy, phonon spectrum and thermal properties from given force constants (14 atoms): 6 s on 4 vCPUs (AMD EPYC).", "phonopy, phonon density of states from given force constants (14 atoms): 3 s on 4 vCPUs (AMD EPYC).", "phonopy, phonon dispersion from given force constants (14 atoms): 2 s on 4 vCPUs (AMD EPYC).", "Together these used 3.7 vCPU-hours."]}}